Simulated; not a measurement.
{"formula": "Zr2TiO6", "space_group": "P4_2/mnm", "property": "Bader charges", "method": {"name": "r²SCAN, with Bader's analysis of the density", "program": "our DFT code", "known_error": "In our tests on over 100 crystals, our DFT code's and VASP's mean charges of an element differed by 0.01 e in the median, and by about 0.3 e at most, in perchlorates, where our DFT code's match a calculation with all the electrons."}, "notes": ["A Bader charge is not an oxidation state: in a salt it's usually smaller, and in an alloy it also counts how the atoms share the space.", "Our own script averages the atoms' charges, and gives any maximum of the density on a bond between two like atoms of a non-metal or metalloid to those atoms.", "The remaining notes are on the crystal's structure and ground state.", "The gap in r²SCAN is typically 20 to 30% too narrow, by our tests."], "values": {"mean_charges_e": {"Zr": 2.7, "Ti": 2.4, "O": -1.3}, "mean_basin_volumes_Å3": {"Zr": 10.1, "Ti": 6.9, "O": 13.5}}, "structure": {"cell": {"a": 4.776, "c": 9.473}, "sites": [["Zr", "4e", 0, 0, 0.3327], ["Ti", "2a", 0, 0, 0], ["O", "4f", 0.2951, 0.2951, 0], ["O", "8j", 0.3099, 0.3099, 0.3425]], "relaxed_in": "r²SCAN", "starting_structure": "a calculated one from the Alexandria database"}, "ground_state": {"method": "r²SCAN", "program": "our DFT code", "energy_above_hull_meV_per_atom": 66, "magnetic_order": "none"}, "run_times": {"this_property": ["Our DFT code, r²SCAN single point with Bader charges (18 atoms, 192 k-points): 12 s on 4 vCPUs (AMD EPYC)."]}}